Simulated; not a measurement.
{"material": "amorphous SiO₂/largely crystalline HfO₂ with an oxide layer of 75% Nb and 25% Ac", "family": "dipole layers between amorphous silica and largely crystalline hafnia", "design": {"dopant": "Ac", "codopant": "Nb", "share": 75}, "added_cations_1e14_per_cm2": {"Ac": 1.81, "Nb": 5.44}, "method": "Learned potentials made this structure. NEP89 quenched the two films, and PET-MAD relaxed them, and then, with every mass set to 25 u, melted the middle of the stack at 5000 K, held it at 3200 K for 4.5 ps, cooled it to 1400 K in 9 ps and then to 100 K, and relaxed it. r²SCAN at 500 eV (PAW, Γ point, dipole correction) then relaxed it for up to 12 steps, towards 0.12 eV/Å. Atoms tagged 0 stayed where the potentials put them, and those tagged 2 moved as one body. The undoped stacks' and crystalline oxides' values were calculated beforehand in the DFT code, with the same PAW files. A threshold shift is the vacuum step of a blank, which is the same stack with a layer of HfO₂, less this stack's.", "check_against_measurements": "This method missed its check: for six elements, differences between mean shifts were 0.32 V off, where 0.25 was allowed and predicting no change gives 0.44. That supports a large change's direction, and not its size. The other quantities are unchecked. No measured shift was compared for Ac. No measured shift was compared for Nb.", "limits": "There is no silicon channel, gate metal or fixed charge, and the layer was put at the interface by hand. The potentials have no explicit long-range electrostatics. PET-MAD's energies favour large dipoles more than r²SCAN's do, so it probably exaggerates differences between layers. The slab's free faces can set its gap. The melt's height is fixed by an assumed volume for each oxide, which the added thickness mostly repeats.", "note": "This is one small glass. Its step scatters from glass to glass by 0.6 to 1.2 V, depending on the layer, so only the mean of many is a prediction. A state's shares are as the DFT code divides it among the atoms, and another division would give other shares.", "zero_of_the_shifts": "The blank only adds HfO₂ to HfO₂, which should shift nothing, yet its vacuum step lies 0.26 ± 0.05 V from that of the stack with no layer, for an unknown cause. So the zero of these shifts is unsure by about that much, and those from the blank were mostly more negative than the measured ones. This layer's mean shift is negative from the blank and positive from the stack with no layer, so the calculation doesn't show which way it moves a threshold.", "threshold_shift_of_all_cells_V": {"mean": -0.181, "standard_error": 0.074, "cells": 128, "mean_from_the_stack_with_no_layer": 0.084}, "r2SCAN": {"vacuum_step_hafnia_less_silica_eV": -0.5, "slab_gap_eV": 2.728, "highest_filled_state_shares": {"Si": 0.0, "O": 0.96, "Hf": 0.04, "Nb": 0.0, "Ac": 0.0}, "lowest_empty_state_shares": {"Si": 0.0, "O": 0.31, "Hf": 0.05, "Nb": 0.64, "Ac": 0.0}, "threshold_shift_V": -1.522, "largest_force_left_eV_per_angstrom": 0.062, "dopants": {"Ac": {"effective_coordination_number": 5.29, "oxygen_bond_angstrom": 2.544, "share_of_its_oxygens_on_Si": 0.62, "share_of_its_oxygens_on_Hf": 0.31}, "Nb": {"effective_coordination_number": 5.16, "oxygen_bond_angstrom": 1.949, "share_of_its_oxygens_on_Si": 0.29, "share_of_its_oxygens_on_Hf": 0.64}}, "Si_O_Si_bridges": 41, "oxygens_on_one_Si": 14, "O_O_bonds": 0}, "structure_from_the_learned_potentials": {"cell_angstrom": [10.5, 10.5, 30.0], "elements": "Si O O Si O O Si O O O O O O O O O O O Si Si O Si O O O O Si Si O O Si O O Si Si O Si O Si Si O O O O Si Si O O O O O O O Si Si O O O Si Si Si O O Si O O O Si O O O Si O Hf Hf O Hf O O O Hf O O Hf O O O O O O Hf Hf Hf O O O O Hf O Hf Hf O O Hf Hf O O Hf O Hf Hf O Hf O Hf O Hf O O O O O Hf O O Hf O O O Hf O O O O O O O O O O O Hf O Hf O O Nb Ac O O O Ac O Nb O O Nb Nb O O O O O Nb O O O Nb O O", "tags": "11011001011100100110111101100100010001010000011110010010001101101000101011122212211221222112121122221112122112222112111122112212112121122122111211111111111111111111111111", "positions_angstrom": [[5.255, 9.545, 11.067], [3.055, 6.513, 10.034], [6.627, 9.704, 5.543], [9.893, 0.089, 13.888], [8.661, 5.725, 12.323], [6.718, 4.893, 7.736], [4.509, 2.993, 8.45], [5.887, 2.911, 9.274], [7.6, 8.615, 7.834], [0.06, 2.398, 10.709], [7.926, 6.874, 9.883], [9.576, 1.445, 14.732], [5.556, 5.339, 5.399], [1.045, 4.351, 6.06], [4.041, 9.865, 10.048], [8.348, 3.036, 8.4], [1.243, 9.675, 5.674], [7.487, 4.479, 10.441], [1.568, 6.367, 10.747], [0.204, 8.68, 6.45], [4.682, 8.536, 12.206], [5.81, 1.28, 13.05], [1.82, 1.01, 12.25], [0.706, 7.682, 10.382], [4.457, 6.346, 7.519], [7.016, 2.246, 13.322], [5.449, 7.283, 12.962], [7.862, 9.688, 6.619], [9.864, 2.401, 6.363], [0.774, 5.014, 10.254], [4.021, 10.445, 8.559], [7.293, 3.114, 5.951], [2.915, 6.08, 5.426], [1.153, 3.447, 10.014], [3.371, 5.82, 8.582], [4.822, 3.277, 6.87], [7.117, 3.914, 8.98], [2.41, 4.528, 16.767], [1.555, 5.878, 6.316], [7.591, 5.954, 11.182], [3.652, 4.265, 8.999], [3.831, 10.454, 5.439], [1.917, 5.953, 7.897], [3.85, 1.557, 8.649], [6.113, 4.17, 6.398], [0.497, 0.926, 11.314], [6.417, 8.905, 10.184], [1.718, 6.256, 12.366], [5.874, 0.388, 11.7], [1.891, 1.73, 6.292], [5.171, 9.845, 7.578], [2.443, 3.179, 11.01], [8.015, 0.734, 7.108], [0.844, 2.901, 6.796], [1.572, 5.176, 13.569], [9.223, 9.119, 5.941], [2.683, 10.059, 7.724], [0.941, 3.118, 8.41], [0.108, 8.986, 9.644], [7.733, 8.41, 9.432], [2.395, 0.167, 6.237], [4.407, 6.598, 13.955], [4.441, 2.157, 12.868], [8.362, 2.306, 6.929], [0.806, 10.34, 10.184], [4.749, 7.971, 5.52], [0.517, 7.113, 6.058], [4.431, 6.442, 5.905], [9.039, 9.193, 9.972], [0.293, 8.938, 8.057], [0.755, 9.846, 14.236], [5.069, 9.499, 5.978], [2.033, 9.96, 19.709], [5.95, 2.081, 20.387], [7.699, 10.153, 18.188], [3.642, 9.202, 22.781], [4.759, 7.453, 23.07], [6.124, 0.45, 24.542], [8.548, 9.708, 14.033], [3.64, 5.707, 22.782], [4.757, 0.452, 23.068], [9.78, 0.624, 12.325], [5.611, 0.169, 14.269], [7.423, 9.196, 24.171], [3.642, 2.204, 22.78], [10.359, 7.444, 20.948], [8.892, 5.699, 22.782], [6.168, 2.196, 22.584], [8.567, 0.446, 24.593], [5.274, 3.938, 20.909], [0.421, 9.361, 20.477], [2.174, 9.2, 24.175], [7.634, 5.092, 16.947], [3.318, 3.954, 24.594], [0.864, 3.77, 13.115], [4.599, 0.594, 20.794], [8.567, 3.944, 24.592], [4.757, 3.955, 23.068], [8.572, 7.448, 24.599], [7.419, 2.195, 24.168], [9.017, 2.243, 16.468], [9.985, 4.1, 20.804], [3.556, 7.098, 16.444], [2.171, 2.202, 24.17], [3.59, 0.422, 18.987], [0.875, 3.953, 24.544], [8.894, 9.196, 22.781], [9.6, 2.362, 19.776], [4.866, 2.611, 18.651], [10.011, 7.448, 23.073], [10.007, 3.947, 23.069], [0.922, 9.191, 22.591], [7.422, 5.697, 24.171], [2.455, 1.749, 14.719], [6.858, 8.656, 20.736], [3.323, 7.455, 24.601], [9.475, 5.873, 20.044], [4.936, 6.094, 18.75], [9.139, 6.398, 16.429], [3.905, 9.001, 18.358], [6.17, 9.194, 22.587], [6.13, 7.448, 24.544], [0.286, 4.886, 16.641], [9.247, 1.089, 18.13], [6.125, 3.951, 24.542], [2.171, 5.703, 24.174], [7.82, 6.943, 20.809], [0.918, 2.196, 22.586], [9.647, 3.725, 18.073], [4.078, 5.356, 15.557], [6.17, 5.698, 22.586], [0.095, 6.324, 18.365], [0.92, 5.696, 22.588], [8.975, 4.115, 15.546], [8.406, 8.981, 16.554], [3.318, 0.454, 24.592], [8.891, 2.195, 22.778], [5.85, 0.523, 18.437], [0.88, 7.447, 24.549], [0.876, 0.452, 24.543], [5.694, 8.774, 16.254], [6.069, 5.718, 20.362], [7.665, 5.426, 18.936], [10.008, 0.447, 23.069], [0.969, 8.572, 16.641], [6.619, 8.004, 13.849], [4.929, 7.659, 17.712], [8.946, 3.469, 12.918], [3.86, 0.812, 16.756], [3.03, 4.439, 13.917], [7.755, 2.667, 19.986], [2.762, 9.403, 15.23], [7.502, 10.445, 20.219], [2.643, 2.582, 12.923], [7.108, 3.134, 17.009], [6.63, 8.373, 18.692], [6.957, 9.443, 15.014], [2.502, 2.552, 16.554], [2.201, 1.858, 18.274], [7.228, 0.758, 16.351], [5.196, 7.478, 20.96], [9.55, 8.942, 18.898], [5.948, 5.763, 16.234], [9.917, 7.974, 17.284], [0.626, 2.848, 16.274], [4.458, 3.233, 16.037], [6.136, 6.346, 11.829], [5.578, 1.922, 17.029], [0.931, 5.785, 14.899], [10.108, 0.62, 20.87]]}, "structure_after_r2SCAN": {"cell_angstrom": [10.5, 10.5, 30.0], "elements": "Si O O Si O O Si O O O O O O O O O O O Si Si O Si O O O O Si Si O O Si O O Si Si O Si O Si Si O O O O Si Si O O O O O O O Si Si O O O Si Si Si O O Si O O O Si O O O Si O Hf Hf O Hf O O O Hf O O Hf O O O O O O Hf Hf Hf O O O O Hf O Hf Hf O O Hf Hf O O Hf O Hf Hf O Hf O Hf O Hf O O O O O Hf O O Hf O O O Hf O O O O O O O O O O O Hf O Hf O O Nb Ac O O O Ac O Nb O O Nb Nb O O O O O Nb O O O Nb O O", "tags": "11011001011100100110111101100100010001010000011110010010001101101000101011122212211221222112121122221112122112222112111122112212112121122122111211111111111111111111111111", "positions_angstrom": [[5.261, 9.577, 11.053], [3.065, 6.542, 10.013], [6.627, 9.704, 5.543], [9.847, 0.166, 13.81], [8.698, 5.787, 12.276], [6.718, 4.893, 7.736], [4.509, 2.993, 8.45], [5.889, 2.912, 9.271], [7.6, 8.615, 7.834], [0.016, 2.472, 10.671], [7.961, 6.899, 9.834], [9.577, 1.53, 14.658], [5.556, 5.339, 5.399], [1.045, 4.351, 6.06], [4.037, 9.843, 10.031], [8.348, 3.036, 8.4], [1.243, 9.675, 5.674], [7.497, 4.507, 10.421], [1.569, 6.423, 10.713], [0.204, 8.68, 6.45], [4.694, 8.559, 12.179], [5.737, 1.344, 13.008], [1.763, 1.097, 12.224], [0.73, 7.754, 10.37], [4.457, 6.346, 7.519], [6.947, 2.288, 13.334], [5.488, 7.308, 12.902], [7.862, 9.688, 6.619], [9.864, 2.401, 6.363], [0.77, 5.083, 10.194], [4.021, 10.445, 8.559], [7.293, 3.114, 5.951], [2.915, 6.08, 5.426], [1.129, 3.508, 9.997], [3.371, 5.82, 8.582], [4.822, 3.277, 6.87], [7.117, 3.914, 8.98], [2.336, 4.664, 16.712], [1.555, 5.878, 6.316], [7.629, 5.997, 11.142], [3.652, 4.265, 8.999], [3.831, 10.454, 5.439], [1.917, 5.953, 7.897], [3.85, 1.557, 8.649], [6.113, 4.17, 6.398], [0.462, 1.003, 11.272], [6.446, 8.949, 10.192], [1.715, 6.325, 12.323], [5.825, 0.458, 11.648], [1.891, 1.73, 6.292], [5.171, 9.845, 7.578], [2.416, 3.234, 10.968], [8.015, 0.734, 7.108], [0.844, 2.901, 6.796], [1.508, 5.25, 13.516], [9.223, 9.119, 5.941], [2.683, 10.059, 7.724], [0.941, 3.118, 8.41], [0.112, 9.044, 9.639], [7.748, 8.439, 9.432], [2.395, 0.167, 6.237], [4.487, 6.54, 13.864], [4.385, 2.239, 12.824], [8.362, 2.306, 6.929], [0.792, 10.422, 10.139], [4.749, 7.971, 5.52], [0.517, 7.113, 6.058], [4.431, 6.442, 5.905], [9.043, 9.242, 9.962], [0.293, 8.938, 8.057], [0.685, 9.89, 14.13], [5.069, 9.499, 5.978], [1.968, 10.154, 19.712], [5.781, 2.391, 20.338], [7.607, 10.304, 18.075], [3.468, 9.475, 22.688], [4.586, 7.726, 22.976], [5.951, 0.723, 24.449], [8.473, 9.83, 13.95], [3.467, 5.98, 22.688], [4.584, 0.725, 22.974], [9.717, 0.694, 12.243], [5.499, 0.22, 14.2], [7.249, 9.469, 24.077], [3.468, 2.477, 22.686], [10.193, 7.716, 20.876], [8.719, 5.972, 22.688], [5.995, 2.469, 22.49], [8.393, 0.719, 24.499], [5.088, 4.218, 20.816], [0.296, 9.612, 20.388], [2.001, 9.473, 24.081], [7.593, 5.197, 16.918], [3.144, 4.227, 24.5], [0.822, 3.854, 13.026], [4.518, 0.818, 20.685], [8.393, 4.218, 24.498], [4.583, 4.228, 22.974], [8.398, 7.721, 24.505], [7.246, 2.468, 24.075], [8.939, 2.368, 16.35], [9.795, 4.336, 20.724], [3.498, 7.227, 16.304], [1.998, 2.475, 24.076], [3.495, 0.588, 18.885], [0.702, 4.226, 24.45], [8.72, 9.469, 22.688], [9.437, 2.588, 19.687], [4.79, 2.746, 18.543], [9.837, 7.721, 22.98], [9.833, 4.22, 22.975], [0.749, 9.464, 22.497], [7.248, 5.97, 24.077], [2.342, 1.866, 14.673], [6.683, 8.916, 20.651], [3.15, 7.728, 24.507], [9.332, 6.132, 20.0], [4.747, 6.277, 18.686], [9.077, 6.512, 16.365], [3.708, 9.192, 18.132], [5.997, 9.467, 22.493], [5.956, 7.721, 24.45], [0.215, 5.021, 16.581], [9.117, 1.283, 18.059], [5.952, 4.224, 24.448], [1.998, 5.976, 24.08], [7.658, 7.222, 20.726], [0.745, 2.469, 22.492], [9.478, 3.912, 17.966], [4.049, 5.454, 15.508], [5.996, 5.971, 22.492], [-0.013, 6.491, 18.331], [0.746, 5.969, 22.494], [8.898, 4.222, 15.451], [8.295, 9.081, 16.464], [3.144, 0.727, 24.499], [8.718, 2.468, 22.684], [5.708, 0.591, 18.23], [0.707, 7.72, 24.455], [0.702, 0.725, 24.45], [5.621, 8.861, 16.152], [5.914, 5.987, 20.272], [7.539, 5.627, 18.897], [9.834, 0.72, 22.975], [0.894, 8.696, 16.588], [6.638, 8.049, 13.786], [4.796, 7.822, 17.629], [8.895, 3.48, 12.827], [3.725, 0.995, 16.668], [2.957, 4.517, 13.884], [7.587, 2.882, 19.886], [2.754, 9.576, 15.168], [7.402, 10.643, 20.069], [2.587, 2.677, 12.896], [7.018, 3.251, 16.91], [6.472, 8.541, 18.615], [6.903, 9.522, 14.936], [2.423, 2.694, 16.5], [2.106, 2.012, 18.219], [7.17, 0.877, 16.224], [5.019, 7.736, 20.864], [9.462, 9.128, 18.786], [5.884, 5.862, 16.256], [9.843, 8.108, 17.206], [0.539, 2.981, 16.253], [4.385, 3.352, 15.949], [6.164, 6.395, 11.747], [5.513, 2.029, 16.916], [0.839, 5.863, 14.824], [9.97, 0.863, 20.774]]}, "run_times": ["melt and quench of 2 cells with the learned potential PET-MAD, 64 runs (170 atoms): 3,037 to 6,193 s each on 4 vCPUs (AMD EPYC, Intel Xeon).", "r²SCAN relaxation, 128 runs (170 atoms): 350 to 2,711 s each on 16 vCPUs (AMD EPYC, Intel Xeon).", "HSE06 single point, 4 runs (170 atoms): 1,071 to 3,193 s each on 16 vCPUs (AMD EPYC, Intel Xeon)."]}